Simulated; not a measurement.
{"subject": "A step of wet etching: the Si–Si bond of Si(OH)₃–SiH₂CH₃, attacked in water by peracetic acid, as an oxidant, with 3 further water molecules", "context": "The cluster is a free molecule that stands for one site of carbon-doped silicon, with no lattice to hold it. The etchant is met in mixtures of HF, H₂O₂ and acetic acid. Clusters and etchants are crossed systematically, so this needn't be a workable etch, and one step's rate isn't a film's etch rate.", "cluster_smiles": "C[SiH2:2][Si:1](O)(O)O", "etchant_smiles": "[OH:3][O:4]C(C)=O", "numbered_atoms": "1 is the centre, 2 leaves it, and 3 or an atom like it attacks, and parts from 4. Protons on N, O, S and halogens are free to move, so the names are of the starting forms.", "total_charge": 0, "method": {"search": "A learned potential (OrbMol-v2), with a correction for the solvent that we fitted to DFT, searched at random for the complexes, intermediates and saddles, with protons passing directly or by way of the other molecules. It kept only paths on which the named etchant breaks the named bond, though a water may bind the centre too, and which leave the cluster's other bonds whole. So an attack by another of the molecules, on another bond or on a capping group may be faster. Most of that search ran on a quicker network that we taught to copy the potential, which then refined the lowest. All structures are closed shells, so no path by way of radicals, or of the solid's own electrons and holes, was searched.", "structures_and_vibrations": "B3LYP-D4 in PySCF, in a C-PCM continuum of water with SMD's radii (but at least 2 Å for metals), then converged the lowest candidates, followed each saddle downhill to both its ends by relaxations in short steps, and gave the vibrations, by differences of its forces. Its basis is def2-SVP on H to F, and def2-TZVP on heavier atoms without the main groups' f functions, with diffuse functions on N, chalcogens and halogens. Every structure, vibration and energy here is from DFT or beyond. ", "energies": "Final energies are single points by PySCF, in the def2-TZVPD basis with density fitting, in SMD's continuum of water at 25 °C, with SMD18's radii for Br and I and at least 2 Å for each metal. Elements past Kr have def2's scalar-relativistic core potentials, and there is no other relativity, no spin–orbit coupling and no counterpoise correction. The second continuum is C-PCM, with 1.2 times the van der Waals radii (1.32 Å for H, and at least 2.4 Å for metals) and no surface tensions. The values in a vacuum are on the same structures. There most ions with two or more negative charges don't bind their last electrons, which only the basis holds in. CCSD(T) is a composite estimate of its basis limit in a vacuum, with ωB97M-V's solvation energy added: Hartree–Fock in quadruple zeta, MP2's correlation extrapolated from triple and quadruple zeta (both by PySCF), and Psi4's DLPNO-CCSD(T) less its local MP2 in triple zeta, with its normal cut-offs, but for a tight one on pairs and looser ones on triples. The bases are jun-cc-pV(n+d)Z for H, B to F and Al to Cl, cc-pwCVnZ for the d block, and aug-cc-pwCVnZ less its highest diffuse shell for the heavier p block, with core potentials from Cu on. The d block's outer cores and the heavier p block's d shells are correlated, and other cores are frozen. On 14 small reactions of ours, the local approximation was 0.014 eV (0.6% of their mean size) from canonical CCSD(T) on average, and at most 0.04 eV (3%), and bound every complex a little too weakly.", "charges_and_bond_orders": "Charges, Wiberg's bond orders (both in intrinsic atomic orbitals) and frontier levels are ωB97M-V's in SMD. Atoms are numbered by their lines in that point's own structure, and angles are in degrees.", "free_energies": "A free energy adds to each method's energy the zero-point and thermal terms of a rigid rotor and harmonic oscillator, with Grimme's free-rotor entropy for soft modes, at 1 mol/L. Each state is the lowest arrangement that was found for it, with no symmetry number or entropy of conformers, so values are for one bond. Changes of conformer and of hydrogen bonds, the moves of protons away from an intermediate's centre or within the reactants' and products' complexes, and a metal's uptake of water are all taken to be fast.", "barriers_and_rates": "The barrier is the largest rise in free energy along the path, from the separate reactants, their complex, or any intermediate that is reached before that rise's top. B3LYP-D4, with estimated thermal terms, judges which minima off the path are so reached. But where such a minimum seemed deep enough to raise the barrier, and its way in lay within about 30 kJ/mol of that top, ωB97M-V at 25 °C settles it for all methods. Every method's barrier is along the path that is lowest by ωB97M-V, which needn't be its own lowest. Rates are Eyring's, with no tunnelling or recrossing. The continuum is that of pure water at 25 °C at every temperature, which is a rough stand-in for a hot or concentrated bath, and its own entropy is counted in the energy. Bringing molecules together costs a gas's entropy here, so a barrier from the separate reactants probably grows too fast with temperature, by roughly 15 kJ/mol in 100 K, and these rates give no reliable activation energy."}, "known_errors": "These calculations missed their check against measurements, in every method. On 31 measured rates of molecules in water, ωB97M-V's barriers are 13 kJ/mol (17%) off on average, which is over a hundredfold in rate. It orders 49 of 53 clearly different pairs of molecules' rates rightly, but its differences are about as far off as the measured ones are large. Against 19 etch rates of Si, Ge and their compounds, each taken as one site's barrier, it's 27 kJ/mol (30%) off, and orders only 16 of 21 clear pairs rightly, so it doesn't predict selectivities. Its 22 activation energies are 30 kJ/mol (51%) too low on average. No molecule tested an oxidation, fluoride's attack on Si, or any bond of Si or Ge but Si–O, and nothing tested HfO₂, ZrO₂, a low-k film or any III–V compound but AlN. For Si–Si and Si–H bonds, ωB97M-V's barriers are 4 kJ/mol (5%) off on average against five etch rates of silicon, in baths with no oxidant. In our oxidations by peroxides, ωB97M-V is on average 14 kJ/mol (about 12% of the barrier) above CCSD(T) at 100 highest saddles whose O–O is over 1.7 Å, by up to 49, but on average level with it at 292 shorter ones. So a barrier with a long O–O is probably too high, and its choice between two mechanisms with unlike O–O lengths is unreliable. The products' complex is the lowest oxidised form that was found, which may lie further steps beyond the last saddle. In our own tests, three new searches in place of the one, with an earlier and less thorough way of following them up, moved 102 barriers by 4 kJ/mol (6%) on average, 13 of them by over 10, and by at most 26. Converging and vibrating the structures again in a triple-zeta basis on every atom moved 21 smaller cases' barriers by 1.2 kJ/mol (1.4%) on average, and by at most 4. The forces leave out the grid's response. Adding it, on a finer grid, moved 34 structures' free energies by 0.3 kJ/mol on average (0.4% of a typical barrier), and by at most 3.", "separate_reactants": {"about": "The zero of every level is the cluster alone at 1 mol/L, and the etchant together with its waters at 1 mol/L, each in the continuum.", "cluster": {"centre": "Si3", "centre's_charge": 1.54, "centre's_neighbours": [{"atoms": "Si3–Si2", "group": "SiH₂(C), which leaves", "length_ang": 2.34, "bond_order": 0.89, "charge": 0.54}, {"atoms": "Si3–O4", "group": "OH", "length_ang": 1.653, "bond_order": 0.73, "charge": -0.92, "hydrogen_bonds_accepted": 0, "angle_from_the_leaving_atom": 113}, {"atoms": "Si3–O5", "group": "OH", "length_ang": 1.651, "bond_order": 0.76, "charge": -0.91, "hydrogen_bonds_accepted": 0, "angle_from_the_leaving_atom": 107}, {"atoms": "Si3–O6", "group": "OH", "length_ang": 1.653, "bond_order": 0.73, "charge": -0.92, "hydrogen_bonds_accepted": 0, "angle_from_the_leaving_atom": 114}], "highest_filled_eV": -9.829, "lowest_empty_eV": 0.743}, "etchant_with_its_waters": {"molecules": "C₂H₄O₃ + 3 H₂O", "highest_filled_eV": -11.032}}, "mechanism": "oxidation in several steps", "lowest_path_found": [{"point": "the reactants' complex", "molecules": "Si₂CH₈O₃ + C₂H₄O₃ + 3 H₂O", "free_energy_at_25_C_kJ_per_mol": {"ωB97M-V": 22.8, "PBE0-D3(BJ)": 18.7, "r²SCAN-D4": 17.5, "LC-ωPBE-D3(BJ)": 25.0, "ωB97M-V in C-PCM": 29.8}, "energy_without_thermal_terms_by_ωB97M-V_kJ_per_mol": -38.9, "centre": "Si3", "centre's_charge": 1.52, "centre's_neighbours": [{"atoms": "Si3–Si2", "group": "SiH₂(C), which leaves", "length_ang": 2.338, "bond_order": 0.9, "charge": 0.55}, {"atoms": "Si3–O4", "group": "OH", "length_ang": 1.674, "bond_order": 0.69, "charge": -0.89, "hydrogen_bonds_accepted": 1, "angle_from_the_leaving_atom": 112}, {"atoms": "Si3–O5", "group": "OH", "length_ang": 1.651, "bond_order": 0.74, "charge": -0.94, "hydrogen_bonds_accepted": 0, "angle_from_the_leaving_atom": 111}, {"atoms": "Si3–O6", "group": "OH", "length_ang": 1.633, "bond_order": 0.8, "charge": -0.93, "hydrogen_bonds_accepted": 0, "angle_from_the_leaving_atom": 109}]}, {"point": "saddle 1", "what": "Between the two ends of its descents, Si3–O7 forms and H28 moves from O7 to O12.", "unstable_mode_per_cm": "442i", "that_mode_mostly_changes": ["O7–H28", "O12–H28"], "free_energy_at_25_C_kJ_per_mol": {"ωB97M-V": 71.6, "PBE0-D3(BJ)": 72.4, "r²SCAN-D4": 63.4, "LC-ωPBE-D3(BJ)": 74.0, "ωB97M-V in C-PCM": 78.5}, "energy_without_thermal_terms_by_ωB97M-V_kJ_per_mol": 11.0, "centre": "Si3", "centre's_charge": 1.48, "centre's_neighbours": [{"atoms": "Si3–Si2", "group": "SiH₂(C), which leaves", "length_ang": 2.345, "bond_order": 0.89, "charge": 0.55}, {"atoms": "Si3–O4", "group": "OH", "length_ang": 1.686, "bond_order": 0.68, "charge": -0.88, "hydrogen_bonds_accepted": 1, "angle_from_the_leaving_atom": 123}, {"atoms": "Si3–O5", "group": "OH", "length_ang": 1.711, "bond_order": 0.67, "charge": -0.94, "hydrogen_bonds_accepted": 0, "angle_from_the_leaving_atom": 94}, {"atoms": "Si3–O6", "group": "OH", "length_ang": 1.687, "bond_order": 0.68, "charge": -0.87, "hydrogen_bonds_accepted": 1, "angle_from_the_leaving_atom": 119}, {"atoms": "Si3–O7", "group": "O(O)", "length_ang": 2.153, "bond_order": 0.26, "charge": -0.44, "hydrogen_bonds_accepted": 1, "angle_from_the_leaving_atom": 86}], "other_changing_bonds": [{"atoms": "O7–H28", "length_ang": 1.258, "bond_order": 0.38}, {"atoms": "O12–H28", "length_ang": 1.168, "bond_order": 0.46}]}, {"point": "intermediate 1", "what": "an adduct", "molecules": "Si₂C₃H₁₁O₆⁻ + H₃O⁺ + 2 H₂O", "free_energy_at_25_C_kJ_per_mol": {"ωB97M-V": 65.8, "PBE0-D3(BJ)": 61.6, "r²SCAN-D4": 50.2, "LC-ωPBE-D3(BJ)": 69.6, "ωB97M-V in C-PCM": 76.1}, "energy_without_thermal_terms_by_ωB97M-V_kJ_per_mol": 0.3, "centre": "Si3", "centre's_charge": 1.5, "centre's_neighbours": [{"atoms": "Si3–Si2", "group": "SiH₂(C), which leaves", "length_ang": 2.376, "bond_order": 0.82, "charge": 0.52}, {"atoms": "Si3–O4", "group": "OH", "length_ang": 1.783, "bond_order": 0.52, "charge": -0.85, "hydrogen_bonds_accepted": 1, "angle_from_the_leaving_atom": 91}, {"atoms": "Si3–O5", "group": "OH", "length_ang": 1.695, "bond_order": 0.66, "charge": -0.89, "hydrogen_bonds_accepted": 1, "angle_from_the_leaving_atom": 117}, {"atoms": "Si3–O6", "group": "OH", "length_ang": 1.682, "bond_order": 0.71, "charge": -0.92, "hydrogen_bonds_accepted": 0, "angle_from_the_leaving_atom": 129}, {"atoms": "Si3–O7", "group": "O(O)", "length_ang": 1.86, "bond_order": 0.48, "charge": -0.55, "hydrogen_bonds_accepted": 0, "angle_from_the_leaving_atom": 80}]}, {"point": "saddle 2", "what": "Between the two ends of its descents, H28 moves from O12 to O4.", "unstable_mode_per_cm": "475i", "that_mode_mostly_changes": ["O4–H28", "O12–H28"], "free_energy_at_25_C_kJ_per_mol": {"ωB97M-V": 57.4, "PBE0-D3(BJ)": 52.6, "r²SCAN-D4": 41.6, "LC-ωPBE-D3(BJ)": 60.0, "ωB97M-V in C-PCM": 65.4}, "energy_without_thermal_terms_by_ωB97M-V_kJ_per_mol": -0.7, "note": "By ωB97M-V, with the thermal terms, it lies under a neighbouring minimum, and so is no barrier from that side.", "centre": "Si3", "centre's_charge": 1.5, "centre's_neighbours": [{"atoms": "Si3–Si2", "group": "SiH₂(C), which leaves", "length_ang": 2.374, "bond_order": 0.83, "charge": 0.53}, {"atoms": "Si3–O4", "group": "OH", "length_ang": 1.818, "bond_order": 0.47, "charge": -0.8, "hydrogen_bonds_accepted": 1, "angle_from_the_leaving_atom": 92}, {"atoms": "Si3–O5", "group": "OH", "length_ang": 1.69, "bond_order": 0.67, "charge": -0.89, "hydrogen_bonds_accepted": 1, "angle_from_the_leaving_atom": 116}, {"atoms": "Si3–O6", "group": "OH", "length_ang": 1.677, "bond_order": 0.72, "charge": -0.91, "hydrogen_bonds_accepted": 0, "angle_from_the_leaving_atom": 129}, {"atoms": "Si3–O7", "group": "O(O)", "length_ang": 1.844, "bond_order": 0.5, "charge": -0.55, "hydrogen_bonds_accepted": 0, "angle_from_the_leaving_atom": 81}], "other_changing_bonds": [{"atoms": "O4–H28", "length_ang": 1.251, "bond_order": 0.38}, {"atoms": "O12–H28", "length_ang": 1.168, "bond_order": 0.46}]}, {"point": "intermediate 2", "what": "an adduct", "molecules": "Si₂C₃H₁₂O₆ + 3 H₂O", "free_energy_at_25_C_kJ_per_mol": {"ωB97M-V": 46.2, "PBE0-D3(BJ)": 46.3, "r²SCAN-D4": 36.8, "LC-ωPBE-D3(BJ)": 50.7, "ωB97M-V in C-PCM": 51.5}, "energy_without_thermal_terms_by_ωB97M-V_kJ_per_mol": -15.7, "centre": "Si3", "centre's_charge": 1.49, "centre's_neighbours": [{"atoms": "Si3–Si2", "group": "SiH₂(C), which leaves", "length_ang": 2.362, "bond_order": 0.85, "charge": 0.53}, {"atoms": "Si3–O4", "group": "OH₂", "length_ang": 1.907, "bond_order": 0.38, "charge": -0.73, "hydrogen_bonds_accepted": 0, "angle_from_the_leaving_atom": 92}, {"atoms": "Si3–O5", "group": "OH", "length_ang": 1.67, "bond_order": 0.72, "charge": -0.91, "hydrogen_bonds_accepted": 0, "angle_from_the_leaving_atom": 125}, {"atoms": "Si3–O6", "group": "OH", "length_ang": 1.678, "bond_order": 0.69, "charge": -0.89, "hydrogen_bonds_accepted": 1, "angle_from_the_leaving_atom": 118}, {"atoms": "Si3–O7", "group": "O(O)", "length_ang": 1.817, "bond_order": 0.53, "charge": -0.54, "hydrogen_bonds_accepted": 0, "angle_from_the_leaving_atom": 85}], "imaginary_modes_counted_as_real_per_cm": ["39i", "14i"]}, {"point": "saddle 3", "what": "Between the two ends of its descents, Si2–O7 forms, Si3–Si2 breaks, O7–O8 breaks and H28 moves from O4 to O12.", "unstable_mode_per_cm": "440i", "that_mode_mostly_changes": ["O7–O8", "Si2–O7"], "free_energy_at_25_C_kJ_per_mol": {"ωB97M-V": 73.8, "PBE0-D3(BJ)": 61.2, "r²SCAN-D4": 32.4, "LC-ωPBE-D3(BJ)": 90.9, "ωB97M-V in C-PCM": 78.4}, "energy_without_thermal_terms_by_ωB97M-V_kJ_per_mol": 12.7, "centre": "Si3", "centre's_charge": 1.57, "centre's_neighbours": [{"atoms": "Si3–Si2", "group": "SiH₂(C), which leaves", "length_ang": 2.419, "bond_order": 0.7, "charge": 0.58}, {"atoms": "Si3–O4", "group": "OH₂", "length_ang": 1.845, "bond_order": 0.42, "charge": -0.72, "hydrogen_bonds_accepted": 0, "angle_from_the_leaving_atom": 92}, {"atoms": "Si3–O5", "group": "OH", "length_ang": 1.667, "bond_order": 0.72, "charge": -0.91, "hydrogen_bonds_accepted": 0, "angle_from_the_leaving_atom": 123}, {"atoms": "Si3–O6", "group": "OH", "length_ang": 1.667, "bond_order": 0.7, "charge": -0.89, "hydrogen_bonds_accepted": 1, "angle_from_the_leaving_atom": 121}, {"atoms": "Si3–O7", "group": "O(O)", "length_ang": 1.744, "bond_order": 0.61, "charge": -0.56, "hydrogen_bonds_accepted": 0, "angle_from_the_leaving_atom": 74}], "other_changing_bonds": [{"atoms": "Si2–O7", "length_ang": 2.553, "bond_order": 0.16}, {"atoms": "O4–H28", "length_ang": 1.022, "bond_order": 0.66}, {"atoms": "O7–O8", "length_ang": 1.633, "bond_order": 0.73}, {"atoms": "O12–H28", "length_ang": 1.557, "bond_order": 0.18}]}, {"point": "the products' complex", "molecules": "Si₂CH₈O₄ + C₂H₄O₂ + 3 H₂O", "free_energy_at_25_C_kJ_per_mol": {"ωB97M-V": -551.5, "PBE0-D3(BJ)": -531.1, "r²SCAN-D4": -541.4, "LC-ωPBE-D3(BJ)": -540.5, "ωB97M-V in C-PCM": -553.5}, "energy_without_thermal_terms_by_ωB97M-V_kJ_per_mol": -622.2, "centre": "Si3", "centre's_charge": 1.94, "centre's_neighbours": [{"atoms": "Si3–Si2", "group": "SiH₂(C)(O), which leaves", "length_ang": 3.143, "bond_order": 0, "charge": 1.25}, {"atoms": "Si3–O4", "group": "OH", "length_ang": 1.624, "bond_order": 0.79, "charge": -0.93, "hydrogen_bonds_accepted": 0}, {"atoms": "Si3–O5", "group": "OH", "length_ang": 1.648, "bond_order": 0.71, "charge": -0.9, "hydrogen_bonds_accepted": 1}, {"atoms": "Si3–O6", "group": "OH", "length_ang": 1.645, "bond_order": 0.72, "charge": -0.91, "hydrogen_bonds_accepted": 1}, {"atoms": "Si3–O7", "group": "O(Si)", "length_ang": 1.614, "bond_order": 0.75, "charge": -1.01, "hydrogen_bonds_accepted": 0}]}], "barrier": {"at_25_C_kJ_per_mol": {"ωB97M-V": 73.8, "PBE0-D3(BJ)": 72.4, "r²SCAN-D4": 63.4, "LC-ωPBE-D3(BJ)": 90.9, "ωB97M-V in C-PCM": 78.5}, "range_over_the_methods_kJ_per_mol": 27.5, "that_range_as_percent_of_ωB97M-V's_barrier": 37, "by_ωB97M-V_it_runs": "from the separate reactants to saddle 3", "its_parts_by_ωB97M-V_kJ_per_mol": {"energy_in_a_vacuum": 15.3, "the_continuum": -2.6, "zero_point_energy": 6.8, "thermal_enthalpy": -0.9, "minus_T_times_entropy": 55.2}, "the_same_rise_by_the_structures'_B3LYP-D4_kJ_per_mol": 56.9}, "rates": [{"celsius": 25, "barrier_by_ωB97M-V_kJ_per_mol": 73.8, "log10_of_the_rate_per_second_with_1_mol_per_L_of_etchant": {"ωB97M-V": -0.1, "PBE0-D3(BJ)": 0.1, "r²SCAN-D4": 1.7, "LC-ωPBE-D3(BJ)": -3.1, "ωB97M-V in C-PCM": -1.0}, "log10_of_the_dilute_rate_constant_from_the_separate_reactants_by_ωB97M-V_L_per_mol_s": -0.1}, {"celsius": 80, "barrier_by_ωB97M-V_kJ_per_mol": 84.4, "log10_of_the_rate_per_second_with_1_mol_per_L_of_etchant": {"ωB97M-V": 0.4, "PBE0-D3(BJ)": 0.5, "r²SCAN-D4": 1.8, "LC-ωPBE-D3(BJ)": -2.2, "ωB97M-V in C-PCM": -0.4}}], "net_reaction": {"about": "That bond's reaction with the neutral reagent, between separate molecules in the continuum with no explicit water, each at 1 mol/L but for water, which is pure. The path's own products may differ from these, as by taking up water. Against eight measured equilibria, ωB97M-V's net reactions are 28 kJ/mol (109%) too favourable for the four in which HF replaces a borate's OH, and 6 (47%) off on average for the rest.", "smiles": "CC(=O)OO + C[SiH2][Si](O)(O)O >> CC(=O)O + C[SiH2]O[Si](O)(O)O", "free_energy_at_25_C_kJ_per_mol": {"ωB97M-V": -563.1, "PBE0-D3(BJ)": -534.7, "r²SCAN-D4": -543.9, "LC-ωPBE-D3(BJ)": -552.5, "CCSD(T)": -570.5, "ωB97M-V in C-PCM": -562.5}, "energy_without_thermal_terms_by_ωB97M-V_kJ_per_mol": -571.7}, "other_saddles_or_held_points": {"about": "These are the structures' own B3LYP-D4 energies, with no thermal terms, above the reactants' complex. None is on the paths above.", "list": [{"between": ["the reactants' complex", "intermediate 2"], "is_a_saddle": true, "energy_kJ_per_mol": 79.0, "changing_bonds_ang": ["Si–O 2.50", "O–H 1.41", "O–H 1.07"]}]}, "starts_in_the_search": 7150, "series": ["Si(OH)₃ bound to a substituted Si, in which what changes is the group that leaves", "Si(OH)₃–SiH₂CH₃ with each etchant"], "structures_ang": {"the separate cluster": ["C 0.314 -1.525 1.645", "Si -0.844 -0.258 0.890", "Si 0.134 0.733 -0.991", "O 1.573 1.481 -0.668", "O -0.979 1.790 -1.598", "O 0.635 -0.350 -2.135", "H 0.540 -2.321 0.917", "H 1.263 -1.050 1.941", "H -0.136 -1.988 2.538", "H -2.131 -0.890 0.486", "H -1.168 0.814 1.872", "H 1.580 2.187 -0.004", "H -0.757 2.326 -2.376", "H -0.025 -0.948 -2.517"], "the reactants' complex": ["C -3.054 -1.536 -0.837", "Si -3.256 0.000 0.220", "Si -1.206 1.099 0.461", "O -0.052 0.111 1.164", "O -0.623 1.589 -1.004", "O -1.399 2.384 1.451", "O 1.500 0.002 -1.874", "O 1.223 -1.208 -1.156", "C 0.486 -2.082 -1.890", "C 0.280 -3.347 -1.114", "O 0.098 -1.839 -3.009", "O 3.438 0.987 -0.489", "O 0.836 3.809 1.976", "O 2.246 1.435 1.922", "H -4.015 -2.057 -0.967", "H -2.664 -1.271 -1.832", "H -2.342 -2.233 -0.367", "H -4.236 0.936 -0.401", "H -3.788 -0.358 1.566", "H 0.328 -0.588 0.600", "H 0.125 1.087 -1.398", "H -0.612 2.957 1.661", "H 1.437 0.886 1.783", "H 1.111 -4.031 -1.353", "H -0.663 -3.810 -1.429", "H 0.280 -3.162 -0.032", "H 2.287 0.361 -1.323", "H 3.097 1.141 0.429", "H 4.185 0.376 -0.391", "H 0.836 4.225 2.852", "H 1.455 3.045 2.052", "H 2.664 1.095 2.728"], "saddle 1": ["C -1.819 2.554 -1.304", "Si -1.752 1.904 0.460", "Si 0.418 1.214 1.018", "O 0.781 0.400 2.449", "O 0.951 2.783 1.444", "O 1.522 0.883 -0.214", "O -0.278 -0.776 0.581", "O -0.772 -0.774 -0.761", "C -1.879 -1.535 -0.925", "C -2.404 -1.387 -2.321", "O -2.364 -2.211 -0.043", "O 1.348 -2.574 0.563", "O 2.704 -1.323 -1.312", "O 2.439 -1.765 2.813", "H -2.820 2.947 -1.543", "H -1.087 3.365 -1.444", "H -1.581 1.750 -2.018", "H -2.150 2.997 1.395", "H -2.761 0.824 0.636", "H 0.973 0.999 3.187", "H 1.882 2.888 1.696", "H 2.054 1.656 -0.458", "H 2.267 -0.490 -1.001", "H -3.240 -0.669 -2.288", "H -1.639 -1.007 -3.010", "H -2.791 -2.355 -2.666", "H 1.869 -2.409 1.407", "H 0.545 -1.727 0.588", "H 1.943 -2.269 -0.188", "H 2.368 -1.472 -2.209", "H 1.905 -0.938 2.732", "H 3.364 -1.483 2.737"], "intermediate 1": ["C 2.288 -0.384 1.040", "Si 0.832 0.449 1.896", "Si -1.058 0.488 0.455", "O -0.689 2.155 -0.060", "O -0.834 -0.138 -1.104", "O -2.642 0.937 0.797", "O -1.276 -1.199 1.207", "O -2.509 -1.952 0.916", "C -2.408 -2.807 -0.109", "C -3.627 -3.673 -0.220", "O -1.435 -2.866 -0.845", "O 1.401 2.727 -1.278", "O 3.459 2.989 0.312", "O 1.342 0.508 -2.574", "H 2.519 0.130 0.094", "H 2.047 -1.433 0.804", "H 3.190 -0.368 1.672", "H 0.575 -0.231 3.198", "H 1.225 1.846 2.249", "H -1.407 2.585 -0.552", "H -0.900 -1.114 -1.128", "H -3.204 0.222 1.128", "H 2.055 -0.102 -2.331", "H -3.916 -3.748 -1.278", "H -4.460 -3.291 0.382", "H -3.357 -4.681 0.135", "H 1.518 1.882 -1.842", "H 0.521 2.521 -0.710", "H 3.798 2.125 0.598", "H 4.209 3.416 -0.133", "H 0.546 0.199 -2.060", "H 2.197 2.810 -0.659"], "saddle 2": ["C 2.321 -0.490 1.003", "Si 0.923 0.490 1.794", "Si -0.983 0.484 0.380", "O -0.572 2.130 -0.275", "O -0.791 -0.230 -1.140", "O -2.530 1.049 0.702", "O -1.262 -1.124 1.237", "O -2.524 -1.839 0.995", "C -2.455 -2.768 0.033", "C -3.706 -3.593 -0.016", "O -1.486 -2.914 -0.695", "O 1.468 2.575 -1.495", "O 3.497 2.921 0.190", "O 1.443 0.215 -2.640", "H 2.575 -0.064 0.020", "H 2.017 -1.538 0.851", "H 3.226 -0.476 1.631", "H 0.638 -0.051 3.153", "H 1.391 1.892 2.014", "H -1.297 2.566 -0.752", "H -0.885 -1.203 -1.107", "H -3.123 0.400 1.107", "H 0.633 -0.020 -2.117", "H -3.477 -4.574 0.432", "H -3.990 -3.751 -1.065", "H -4.528 -3.127 0.543", "H 1.617 1.708 -1.985", "H 0.491 2.379 -0.885", "H 3.154 2.799 1.090", "H 3.845 3.827 0.178", "H 2.135 -0.381 -2.315", "H 2.236 2.707 -0.865"], "intermediate 2": ["C 2.640 -0.392 1.302", "Si 1.039 0.366 1.932", "Si -0.607 0.298 0.239", "O -0.079 1.993 -0.458", "O -2.126 0.979 0.365", "O -0.178 -0.345 -1.251", "O -1.069 -1.296 0.979", "O -2.279 -1.951 0.474", "C -2.051 -2.861 -0.485", "C -3.295 -3.634 -0.803", "O -0.963 -3.023 -1.013", "O 2.368 2.371 -1.302", "O -0.690 4.083 1.042", "O 2.219 -0.014 -2.570", "H 2.997 0.146 0.410", "H 2.482 -1.446 1.024", "H 3.429 -0.350 2.071", "H 0.610 -0.330 3.177", "H 1.280 1.789 2.312", "H -0.333 2.783 0.106", "H -2.780 0.426 0.815", "H -0.266 -1.320 -1.267", "H 1.361 -0.179 -2.108", "H -4.193 -3.157 -0.392", "H -3.186 -4.638 -0.362", "H -3.377 -3.744 -1.893", "H 2.486 1.514 -1.789", "H 0.875 2.137 -0.761", "H -0.489 3.875 1.969", "H -1.641 4.281 1.037", "H 2.819 -0.698 -2.238", "H 2.997 2.334 -0.565"], "saddle 3": ["C 1.213 0.194 3.131", "Si 1.608 -0.245 1.348", "Si -0.383 0.140 0.029", "O -0.020 1.945 -0.096", "O -1.849 0.557 0.705", "O -0.357 0.012 -1.633", "O -0.385 -1.555 0.438", "O -1.687 -2.479 0.092", "C -1.669 -2.978 -1.126", "C -2.731 -4.031 -1.325", "O -0.879 -2.645 -2.007", "O 2.093 2.776 -1.316", "O -0.587 3.465 1.950", "O 1.386 1.200 -3.388", "H 0.457 -0.496 3.538", "H 0.816 1.219 3.199", "H 2.116 0.130 3.760", "H 2.628 0.704 0.808", "H 2.227 -1.593 1.274", "H -0.224 2.529 0.703", "H -2.339 -0.189 1.080", "H -0.433 -0.930 -1.911", "H 0.746 0.730 -2.798", "H -3.517 -3.974 -0.561", "H -2.238 -5.015 -1.255", "H -3.158 -3.926 -2.331", "H 1.995 2.232 -2.142", "H 0.837 2.276 -0.543", "H 0.142 4.068 2.166", "H -0.710 2.929 2.751", "H 2.019 0.520 -3.666", "H 2.884 2.431 -0.873"], "the products' complex": ["C 1.493 -2.569 1.833", "Si 2.805 -1.264 1.693", "Si 1.113 0.957 0.250", "O 1.755 2.403 -0.116", "O -0.309 1.079 1.073", "O 0.822 0.125 -1.140", "O 2.158 0.181 1.204", "O -1.119 -1.707 -0.737", "C -1.776 -1.931 0.280", "C -2.600 -3.167 0.471", "O -1.799 -1.112 1.315", "O -1.874 3.001 0.114", "O 0.026 3.750 -1.729", "O 0.101 1.607 -3.384", "H 1.939 -3.513 2.188", "H 1.020 -2.756 0.856", "H 0.711 -2.264 2.547", "H 3.460 -1.009 2.999", "H 3.846 -1.660 0.710", "H 1.216 3.004 -0.690", "H -1.224 -0.297 1.183", "H 0.109 -0.560 -1.055", "H 0.408 1.018 -2.656", "H -2.098 -3.805 1.217", "H -2.695 -3.717 -0.473", "H -3.591 -2.908 0.871", "H -2.660 2.650 -0.333", "H -0.949 1.782 0.749", "H 0.171 4.623 -2.123", "H 0.032 3.094 -2.474", "H 0.816 1.595 -4.038", "H -1.310 3.372 -0.606"]}, "run_times": ["search by a learned potential (OrbMol-v2) plus a model of solvation (32 atoms): 1,263 s on 32 vCPUs (AMD EPYC).", "convergence of saddles, with the descents to their ends, by B3LYP-D4 in C-PCM water, in PySCF, 4 runs (32 atoms): 489 to 1,421 s each on 16 vCPUs (AMD EPYC).", "relaxation of the lowest candidates by B3LYP-D4 in C-PCM water, in PySCF, 5 runs (32 atoms): 72 to 780 s each on 16 vCPUs (AMD EPYC).", "vibrations by B3LYP-D4 in C-PCM water, in PySCF, 7 runs (32 atoms): 722 to 992 s each on 32 vCPUs (AMD EPYC, Intel Xeon).", "def2-TZVPD single points in PySCF, in four functionals in SMD water, and in ωB97M-V also in C-PCM and a vacuum, 8 runs (32 atoms): 864 to 1,229 s each on 8 vCPUs (AMD EPYC).", "search by a learned potential (OrbMol-v2) plus a model of solvation, 3 runs (14 to 18 atoms): 65 to 634 s each on 16 vCPUs (AMD EPYC).", "relaxation of the lowest candidates by B3LYP-D4 in C-PCM water, in PySCF, 5 runs (8 to 18 atoms): 30 to 270 s each on 4 vCPUs (AMD EPYC, Intel Xeon).", "vibrations by B3LYP-D4 in C-PCM water, in PySCF, 3 runs (8 to 14 atoms): 50 to 298 s each on 4 vCPUs (AMD EPYC, Intel Xeon).", "vibrations by B3LYP-D4 in C-PCM water, in PySCF, 2 runs (15 to 18 atoms): 123 to 214 s each on 16 vCPUs (AMD EPYC).", "search by a learned potential (OrbMol-v2) plus a model of solvation, 2 runs (8 to 9 atoms): 22 to 279 s each on 4 vCPUs (AMD EPYC).", "def2-TZVPD single points in PySCF, in four functionals in SMD water, and in ωB97M-V also in C-PCM and a vacuum, 5 runs (8 to 18 atoms): 44 to 325 s each on 4 vCPUs (AMD EPYC)."]}